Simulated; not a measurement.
{"formula": "Nb", "space_group": "P-1", "property": "orbital make-up of the electronic states", "method": {"name": "r²SCAN, with Löwdin's projections of the states", "program": "our DFT code", "known_error": "In our tests on 61 crystals, our DFT code and VASP agreed within 0.05 eV on a centre and 1 point on a share nine times in ten, but another choice of orbitals often changes a share by 10 to 60% of itself, and typically moves a centre by 0.1 eV, or by 0.3 for an early metal's d and 0.7 for a metal's p."}, "notes": ["Our DFT code projects the states on free atoms' orbitals, made orthogonal by Löwdin's method, and our own script averages over energy, so counts and shares are approximate.", "A shell's centre is the mean energy of the middle 80% of its filled states, over all its element's atoms, and its marks are the means around their 10% and 90% points. Its count includes its share of the bonds, so a formally empty shell has one too.", "Energies are from the Fermi level, and states are counted down to −17 eV. A shell may have gaps between its marks, so its centre is a mean and needn't be a level. Weight in a distant band can pull a mark far out, and the centre too.", "Densities of states are of both spins, and are converged to about 5%, except beside narrow peaks and in dips. Those at the Fermi level are averaged over about 0.1 eV, so beside a steep edge they take in its tail.", "The rest of the states lies in shells that aren't named, such as most elements' outer s, or in no orbital, as between the atoms. Most metals' empty p shells aren't projected on, so their neighbours' counts and shares take in part of that weight."], "caution": "The crystal's structure or ground state is in some doubt; see the notes after the results.", "structure": {"cell": {"a": 5.39, "b": 6.887, "c": 7.055, "alpha": 107.18, "beta": 108.91, "gamma": 102.2}, "sites": [["Nb", "1a", 0, 0, 0], ["Nb", "1d", 0.5, 0, 0], ["Nb", "2i", 0.0101, 0.1644, 0.4355], ["Nb", "2i", 0.0279, 0.5798, 0.8064], ["Nb", "2i", 0.2801, 0.3167, 0.9102], ["Nb", "2i", 0.3741, 0.8341, 0.3027], ["Nb", "2i", 0.4701, 0.6481, 0.648]], "relaxed_in": "r²SCAN", "starting_structure": "a calculated one from the Alexandria database"}, "values": {"filled_shells": {"Nb 4d": {"electrons_per_atom": 4.2, "centre_eV": -1.87, "lower_mark_eV": -3.5, "upper_mark_eV": -0.5}}, "states_at_the_fermi_level_per_eV_per_atom": 1.06, "mean_states_per_eV_per_atom_in_ranges_from_the_fermi_level": {"−1.5 to 0 eV": 1.27, "−0.3 to 0 eV": 1.0, "0 to 0.3 eV": 1.05, "0 to 1.5 eV": 0.9}, "shares_at_the_fermi_level_percent": {"Nb 4d": 88, "the rest": 12}, "states_at_the_fermi_level_per_eV_per_atom_of_its_element": {"Nb 4d": 0.93}}, "ground_state": {"method": "r²SCAN", "program": "our DFT code", "energy_above_hull_meV_per_atom": 174, "magnetic_order": "none"}, "notes_on_the_results": {"notes": ["Within 1.5 eV of the Fermi level the density of states, per eV and atom and averaged over about 0.1 eV, is highest (1.65) at −1.10 eV. It stays above half of that from −2.38 to +0.53 eV, which reaches beyond those 1.5 eV. Within 1.5 eV of the Fermi level it is lowest (0.80) at +1.35 eV.", "The remaining notes are on the crystal's structure and ground state.", "Another structure of this formula, a measured one (COD 9008546) in space group Im-3m, lies 174 meV per atom below the crystal."]}, "run_times": {"this_property": ["Our DFT code, r²SCAN single point with density of states (12 atoms, 288 k-points, 1,694-point k-mesh for the density of states): 2.8 min on 16 vCPUs (Intel Xeon)."]}}